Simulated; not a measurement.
{"formula": "Ag3Ga2", "space_group": "Pnma", "property": "optical response and colour of a metal", "method": {"name": "r²SCAN", "program": "dft", "known_error": "In our tests on 21 metals, its reflectance near 633 nm missed the measured one by 4 percentage points in the median, but by 19 to 28 in copper, TiN and AuAl₂, and in an earlier test by 38 in VN."}, "notes": ["The spectrum is that of independent particles, without local fields or spin–orbit coupling. The free electrons' damping isn't calculated, but taken as 0.1 eV. The transitions between bands are smeared by 0.1 eV, and their lifetimes, which would smooth peaks and dips, are left out.", "A reflectance is a flat surface's at normal incidence, and the colour is that of its mirror reflection in daylight. They and ε are means over polarisations. The film is free-standing and has that mean ε, and the sunlight is AM1.5G. The sphere is far smaller than the wavelength, and a value for a range is a mean over photon energy.", "r²SCAN puts the filled d bands of Ag too high, so any transitions from them begin too low, in a true metal by some tenths of an eV.", "The lowest plasmon is taken as the first energy at which ε₁ rises through zero with an ε₂ under 2, or under 5 if that zero is sharp. The strongest peak of energy loss can lie far higher. Over 8 eV ε₁ often grazes zero, so the plasmon can be many eV wide, and another zero could have counted. Its energy hasn't been tested against measurement."], "caution": "The crystal's structure or ground state is in some doubt; see the notes after the results.", "values": {"unscreened_plasma_energy_of_free_electrons_eV": 5.65, "least_unscreened_plasma_energy_over_polarisations_eV": 4.81, "polarisation_of_plasmon_and_onset": "along b", "lowest_plasmon_eV": 9.84, "interband_onset_eV": null, "reflectance_percent": {"450 nm": 79, "550 nm": 78, "633 nm": 82, "650 nm": 82}, "permittivity_at_633_nm": {"ε1": -27, "ε2": 18}, "interband_ε2": {"0.5 eV": 133, "0.75 eV": 71, "1 eV": 64, "1.25 eV": 57, "1.5 eV": 37, "2 eV": 16, "3 eV": 6.3, "5 eV": 3.6}, "plasmonic_quality_−ε1/ε2_at_633_nm": 1.5, "colour_CIELAB": {"L*": 91, "a*": 2, "b*": 1, "C*": 2}, "sunlight_absorbed_by_an_opaque_piece_percent": 20, "daylight_through_a_10_nm_film_percent": 20, "width_of_hyperbolic_range_eV": 0.0, "absorption_of_a_small_sphere_in_water_um2_per_um3": {"400 to 700 nm": 11, "700 to 1350 nm": 2.0}, "mean_interband_ε2_from_800_to_2500_nm": 66}, "structure": {"cell": {"a": 10.903, "b": 2.856, "c": 11.307}, "sites": [["Ag", "4c", 0.0317, 0.25, 0.1085], ["Ag", "4c", 0.1791, 0.25, 0.7711], ["Ag", "4c", 0.4034, 0.25, 0.0619], ["Ga", "4c", 0.2892, 0.25, 0.4807], ["Ga", "4c", 0.4227, 0.25, 0.8108]], "relaxed_in": "r²SCAN", "starting_structure": "a calculated one from the Alexandria database"}, "ground_state": {"method": "r²SCAN", "program": "dft", "energy_above_hull_meV_per_atom": 75, "magnetic_order": "none"}, "notes_on_the_results": {"notes": ["The free electrons' plasma energy is 5.65 eV (5.5 along a, 6.5 along b and 4.8 along c). The plasmon is given for light polarised along b, where the crystal conducts best. With the transitions between bands, the lowest plasmon lies at 9.84 eV, where that polarisation's ε₁ rises through zero and ε₂, with the free electrons' part, is 1.6.", "For light polarised along b, the ε₂ of the transitions between bands is already over 1 at 0.3 eV, the lowest energy that is looked at, so no onset is given. A clear window, in which it stays under 1 just above the plasmon, is looked for only where the plasmon lies under 5 eV.", "At 633 nm, depending on the polarisation, it reflects 83% along a, 83% along b and 80% along c, a contrast of 3 points.", "The absorption of a small sphere of it in water has no strong, clear peak between 0.5 and 5 eV, but rises to 139 μm² per μm³ by 5 eV. The sphere's plasmon needs ε₁ near −3.5 and a small ε₂.", "From 0.92 eV to 1.04 eV, ε₁ is negative for one polarisation and positive for another. But to count as hyperbolic it has to be larger in size than ε₂ in both, and no such range is 0.05 eV wide. Within that stretch it comes nearest at 0.96 eV, where ε is −51 + 71i along a, −55 + 59i along b and 3.9 + 70i along c.", "The remaining notes are on the crystal's structure and ground state.", "The crystal's relaxation moved far from the starting structure.", "Started from a learned potential's guess instead, DFT relaxes the crystal into another form, with space group Pnma and 17.34 Å³ per atom, which is 30 meV per atom lower, and which the energy above the hull doesn't count."]}, "run_times": {"this_property": ["r²SCAN single point with independent-particle optics (20 atoms, 180 k-points, 90-point k-mesh for the optics, 273 bands, k·p interpolation between the k-points): 1.7 min on 16 vCPUs (Intel Xeon)."]}}